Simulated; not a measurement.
{"formula": "Rb2TbScTe4", "space_group": "P2/m", "property": "point defect", "of": {"defect": "Sc on Tb's site"}, "method": {"name": "HSE06 supercell at one k-point, with the atoms held where r²SCAN+rVV10 left them after a search in PBEsol, and corrected for its size", "program": "VASP 6.6.1, with our DFT code for the band gap and the permittivities, and pydefect 0.10.1 for the correction"}, "notes": ["Charges from +2 to −2 were calculated, in a supercell of 48 atoms whose images lie 9.8 Å apart. There, at one mean-value k-point, away from Γ, VASP relaxed 15 defect structures with PBEsol, and then, with r²SCAN+rVV10, the best at each charge that the defect held. A relaxation stops, often at its first step in the second functional, once it is predicted to gain under 4 meV more in the first or 8 meV in the second, and that gain is counted. One that runs out of steps may have up to 50 meV left. The size correction (after Kumagai and Oba) uses a static permittivity of 7.8 to 15.7 by axis.", "Where Sc has a partly filled d or f shell, its levels are less sure, since its structures and spins come from semilocal functionals, and a hybrid too can misplace such a shell.", "An electron that might trap itself beside it wasn't sought. Only the nearest neighbours are listed, so longer bonds may be left out.", "The remaining notes are on the crystal's structure and ground state.", "Tb is calculated as trivalent, with its 4f electrons held in the core, so their moment and levels are left out. Its PAW file is pslibrary's, regenerated with an added f projector that was set by agreement with VASP.", "The gap in r²SCAN+rVV10 is typically 20 to 30% too narrow, by our tests."], "values": {"host_band_gap_eV": 1.72, "stable_charges": [0], "transition_levels": []}, "structure": {"cell": {"a": 7.626, "b": 4.399, "c": 8.792, "beta": 106.77}, "sites": [["Rb", "1a", 0, 0, 0], ["Rb", "1e", 0.5, 0.5, 0], ["Tb", "1f", 0, 0.5, 0.5], ["Sc", "1g", 0.5, 0, 0.5], ["Te", "2m", 0.2438, 0, 0.6996], ["Te", "2n", 0.2789, 0.5, 0.3059]], "relaxed_in": "r²SCAN+rVV10", "starting_structure": "a calculated one from the Alexandria database"}, "ground_state": {"method": "r²SCAN+rVV10", "program": "our DFT code", "energy_above_hull_meV_per_atom": 8, "magnetic_order_without_4f_moments": "none"}, "notes_on_the_results": {"notes": ["VASP then ran HSE06 on one of the defect's structures and on the perfect cell, with the atoms held. Those are the states that were stable in r²SCAN or might become so, with any other spin that lay lowest in PBEsol but that neither of the two could hold, and the hybrid hasn't tested any other charge. The valence-band top is the perfect cell's highest level, moved by r²SCAN's step from its k-point to the true top, and the gap of 1.7 eV is HSE06's by our DFT code. Spin–orbit coupling is left out, and may narrow that gap by up to a few tenths of an eV. The 4f electrons of Tb are held in the core, so any band edge, level or trapping that they would bring is left out.", "The defect is neutral at every Fermi level, with no level found in the gap. No positive state was found to be stable in the gap. No negative state was found to be stable in the gap.", "Counting from the valence-band top, the study from r²SCAN+rVV10's energies, in the same gap, has no level in the gap.", "At a charge of 0, it has 6 Te at 2.97 Å, where Tb had 6 Te at 3.08 Å."], "on_the_method": {"known_error": "This sort of defect wasn't checked systematically, but donors' levels deeper than 0.1 eV were 0.3 eV from measured ones on average, and anion vacancies' 0.5 eV."}}, "run_times": {"this_property": ["Our DFT code, r²SCAN single point, 2 runs (8 atoms): 7 s (36 k-points) and 17 s (140 k-points) on 4 vCPUs (Intel Xeon).", "Our DFT code, r²SCAN single point with band energies (8 atoms, 36 k-points, bands at 96 k-points): 14 s on 16 vCPUs (Intel Xeon).", "Our DFT code, r²SCAN single point with band energies, 2 runs (8 atoms): 12 s (36 k-points, bands at 21 k-points) and 13 s (72 k-points, bands at 4 k-points) on 4 vCPUs (Intel Xeon).", "Our DFT code, HSE06 single point with band energies (8 atoms, 48 k-points, bands at 1 k-point): 1.9 min on 16 vCPUs (Intel Xeon).", "Our DFT code, r²SCAN DFPT Γ-point phonons, permittivity and Born charges with their ground state (8 atoms, 80 k-points, 384-point k-mesh for the field's response in a reduced basis, 672-point k-mesh for the sum of the electric susceptibility): 9.0 min on 16 vCPUs (Intel Xeon).", "pydefect, finite-size charge corrections, 14 runs: 2 to 4 s each on 4 vCPUs (AMD EPYC), summing to 34 s.", "Its runs, timed or not, include those on the perfect crystal, and the semilocal search for the defect's structures."]}}